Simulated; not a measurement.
{"formula": "Ba8IrZn2", "space_group": "C2/m", "property": "electric field gradients and quadrupole couplings", "method": {"name": "r²SCAN+rVV10", "program": "dft", "known_error": "In our tests on 74 crystals, none a known magnet or with a U, 83 quadrupole couplings lay typically 10% from the measured ones, but small ones can be far off, and in four salts with nearly degenerate d orbitals Fe's Mössbauer splittings were mostly 1.6 to 3 times too large."}, "notes": ["Spin–orbit coupling is left out, which can move the gradients at and beside Ir. In our tests it moved some heavy elements' by next to nothing, and Bi's in Bi₂Se₃ by over half.", "The gradients are those of the magnetic state, whose order, uneven filling of the orbitals or slight distortion can give a site a gradient or an asymmetry that the structure's symmetry forbids.", "The remaining notes are on the crystal's structure and ground state.", "r²SCAN+rVV10 can give a metal moments that are too large, or that the real one lacks, and can choose the wrong order."], "caution": "Some of these results are doubtful; see the notes after them.", "values": {"sites": null}, "structure": {"cell": {"a": 15.277, "b": 8.43, "c": 8.503, "beta": 90.53}, "sites": [["Ba", "4i", 0.1917, 0, 0.1031], ["Ba", "4i", 0.2947, 0, 0.5948], ["Ba", "8j", 0.037, 0.2482, 0.7591], ["Ir", "2a", 0, 0, 0], ["Zn", "4i", 0.0869, 0, 0.4612]], "relaxed_in": "r²SCAN+rVV10", "starting_structure": "a calculated one from the Alexandria database"}, "ground_state": {"method": "r²SCAN+rVV10", "program": "dft", "energy_above_hull_meV_per_atom": 67, "magnetic_order": "ferromagnetic", "kind_of_order_is_decided_in_this_method": false}, "notes_on_the_results": {"notes": ["The gradients are for atoms at rest. Vzz is the tensor's principal value of largest size, in 10²¹ V/m², and η its asymmetry. C_Q is the size of eQVzz/h, for ¹⁹¹Ir, which has spin 3/2 and Q = +816 mb (Stone, IAEA, INDC(NDS)-0833, 2021). A site's number counts its element's sites in the structure's order. None is given as a value, since a gradient at Ir didn't settle.", "The gradient at Ir didn't settle, since its Vzz of about +5.33 changes by 1.57 on a coarser mesh of k-points.", "Vzz at other sites: Ba1 −3.45, Ba2 +6.29, Ba3 −2.15, Zn +4.15. Vzz at Ba3 is unsure, since it changes much with the k-points.", "At another element's site that isn't called unsure, a coarser mesh of k-points may change the gradient by up to a quarter, or by 0.04 × 10²¹ V/m² where it is small.", "The remaining notes are on the crystal's structure and ground state.", "The magnetic order is undecided, since a rougher run with opposed spins, which are slight within the atomic spheres, ended near or below parallel spins and wasn't followed up."]}, "run_times": {"this_property": ["r²SCAN+rVV10 single point with electric field gradients, 2 runs (11 atoms, spin-polarised, 800 eV cutoff): 16 min (180 k-points) and 36 min (360 k-points) on 32 vCPUs (Intel Xeon).", "r²SCAN+rVV10 single point with electric field gradients, with its SCF unconverged, 2 runs (11 atoms, 180 k-points, spin-polarised, 800 eV cutoff): 14 to 24 min each on 16 vCPUs (AMD EPYC).", "Together these used 38 vCPU-hours."]}}